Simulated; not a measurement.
{"formula": "Sc11Nb3O24", "space_group": "P1", "property": "electric field gradients and quadrupole couplings", "method": {"name": "r²SCAN", "program": "dft", "known_error": "In our tests on 74 crystals, 83 quadrupole couplings of various elements lay typically 10% from the measured ones, and within 25% four times in five, though small ones can be far off."}, "notes": ["The gradients are for atoms at rest. Vzz is the tensor's principal value of largest size. A coupling is the size of eQVzz/h, for the isotope's tabulated quadrupole moment Q (Stone, IAEA, INDC(NDS)-0833, 2021). A site's number counts its element's sites in the structure's order.", "The remaining notes are on the crystal's structure and ground state.", "In a wide-gap oxide of Ti, V, Nb, Ta, Mo or W, the gap in r²SCAN is typically 0 to 15% below the measured edge of absorption, by our tests."], "caution": "Some of these results are doubtful; see the notes after them.", "structure": {"cell": {"a": 7.866, "b": 7.887, "c": 7.921, "alpha": 71.33, "beta": 72.25, "gamma": 72.31}, "sites": [["Sc", "1a", 0, 0, 0], ["Sc", "1a", 0.02, 0.7955, 0.6767], ["Sc", "1a", 0.1776, 0.3567, 0.8835], ["Sc", "1a", 0.2123, 0.1602, 0.5556], ["Sc", "1a", 0.3159, 0.971, 0.2177], ["Sc", "1a", 0.4994, 0.4954, 0.4864], ["Sc", "1a", 0.5347, 0.2833, 0.176], ["Sc", "1a", 0.6789, 0.8613, 0.3817], ["Sc", "1a", 0.7099, 0.6495, 0.0634], ["Sc", "1a", 0.8231, 0.4649, 0.7112], ["Sc", "1a", 0.8914, 0.1789, 0.3511], ["Nb", "1a", 0.0995, 0.5815, 0.2858], ["Nb", "1a", 0.3928, 0.6759, 0.8419], ["Nb", "1a", 0.6062, 0.0791, 0.7762], ["O", "1a", 0.0194, 0.2416, 0.7842], ["O", "1a", 0.0208, 0.3498, 0.4033], ["O", "1a", 0.0982, 0.1642, 0.1095], ["O", "1a", 0.1123, 0.9897, 0.4583], ["O", "1a", 0.1904, 0.8041, 0.1544], ["O", "1a", 0.2032, 0.8935, 0.7818], ["O", "1a", 0.2502, 0.5063, 0.0333], ["O", "1a", 0.2794, 0.5882, 0.6887], ["O", "1a", 0.3298, 0.4332, 0.3643], ["O", "1a", 0.3787, 0.2137, 0.6912], ["O", "1a", 0.4371, 0.0641, 0.3713], ["O", "1a", 0.4749, 0.1511, 0.0073], ["O", "1a", 0.52, 0.7443, 0.285], ["O", "1a", 0.5157, 0.8382, 0.8952], ["O", "1a", 0.588, 0.6626, 0.6169], ["O", "1a", 0.6056, 0.4887, 0.9466], ["O", "1a", 0.6918, 0.3027, 0.6441], ["O", "1a", 0.6911, 0.4024, 0.2686], ["O", "1a", 0.742, 0.9841, 0.5552], ["O", "1a", 0.7774, 0.0793, 0.1919], ["O", "1a", 0.8303, 0.9384, 0.8685], ["O", "1a", 0.8809, 0.7072, 0.1903], ["O", "1a", 0.9333, 0.5636, 0.8676], ["O", "1a", 0.9698, 0.6586, 0.5079]], "relaxed_in": "r²SCAN", "starting_structure": "a calculated one from the Materials Project"}, "values": {"sites": {"Sc1": {"Vzz_1e21_V_per_m2": 3.45, "asymmetry": 0.88, "isotope": "45Sc", "quadrupole_coupling_size_MHz": 18.3, "highest_NQR_line_MHz": 3.6}, "Sc2": {"Vzz_1e21_V_per_m2": -5.36, "asymmetry": 0.93, "isotope": "45Sc", "quadrupole_coupling_size_MHz": 28.5, "highest_NQR_line_MHz": 5.55}, "Sc3": {"Vzz_1e21_V_per_m2": -4.09, "asymmetry": 0.77, "isotope": "45Sc", "quadrupole_coupling_size_MHz": 21.8, "highest_NQR_line_MHz": 4.37}, "Sc4": {"Vzz_1e21_V_per_m2": 5.62, "asymmetry": 0.56, "isotope": "45Sc", "quadrupole_coupling_size_MHz": 29.9, "highest_NQR_line_MHz": 6.19}, "Sc5": {"Vzz_1e21_V_per_m2": -4.28, "asymmetry": 0.74, "isotope": "45Sc", "quadrupole_coupling_size_MHz": 22.8, "highest_NQR_line_MHz": 4.6}, "Sc6": {"Vzz_1e21_V_per_m2": -4.06, "asymmetry": 0.72, "isotope": "45Sc", "quadrupole_coupling_size_MHz": 21.6, "highest_NQR_line_MHz": 4.37}, "Sc7": {"Vzz_1e21_V_per_m2": -4.39, "asymmetry": 0.77, "isotope": "45Sc", "quadrupole_coupling_size_MHz": 23.4, "highest_NQR_line_MHz": 4.69}, "Sc8": {"Vzz_1e21_V_per_m2": -3.6, "asymmetry": 0.9, "isotope": "45Sc", "quadrupole_coupling_size_MHz": 19.2, "highest_NQR_line_MHz": 3.75}, "Sc9": {"Vzz_1e21_V_per_m2": -4.62, "asymmetry": 0.64, "isotope": "45Sc", "quadrupole_coupling_size_MHz": 24.6, "highest_NQR_line_MHz": 5.04}, "Sc10": {"Vzz_1e21_V_per_m2": 4.0, "asymmetry": 0.79, "isotope": "45Sc", "quadrupole_coupling_size_MHz": 21.3, "highest_NQR_line_MHz": 4.26}, "Sc11": {"Vzz_1e21_V_per_m2": -4.04, "asymmetry": 1.0, "isotope": "45Sc", "quadrupole_coupling_size_MHz": 21.5, "highest_NQR_line_MHz": 4.11}, "Nb1": {"Vzz_1e21_V_per_m2": 13.4, "asymmetry": 0.52, "Vzz_axis": "at 26° to its shortest bond (to O)", "isotope": "93Nb", "quadrupole_coupling_size_MHz": 104, "highest_NQR_line_MHz": 16.9}, "Nb2": {"Vzz_1e21_V_per_m2": 13.4, "asymmetry": 0.65, "Vzz_axis": "at 78° to its shortest bond (to O)", "isotope": "93Nb", "quadrupole_coupling_size_MHz": 103, "highest_NQR_line_MHz": 16.6}, "Nb3": {"Vzz_1e21_V_per_m2": 8.0, "asymmetry": 0.58, "Vzz_axis": "at 47° to its shortest bond (to O)", "isotope": "93Nb", "quadrupole_coupling_size_MHz": 61.9, "highest_NQR_line_MHz": 10.0}, "O1": {"Vzz_1e21_V_per_m2": 1.91, "asymmetry": 0.28, "isotope": "17O", "quadrupole_coupling_size_MHz": 1.18, "highest_NQR_line_MHz": 0.349}, "O2": {"Vzz_1e21_V_per_m2": 1.81, "asymmetry": 0.37, "isotope": "17O", "quadrupole_coupling_size_MHz": 1.12, "highest_NQR_line_MHz": 0.327}, "O3": {"Vzz_1e21_V_per_m2": 1.55, "asymmetry": 0.62, "isotope": "17O", "quadrupole_coupling_size_MHz": 0.961, "highest_NQR_line_MHz": 0.271}, "O4": {"Vzz_1e21_V_per_m2": 1.65, "asymmetry": 0.52, "isotope": "17O", "quadrupole_coupling_size_MHz": 1.02, "highest_NQR_line_MHz": 0.293}, "O5": {"Vzz_1e21_V_per_m2": -1.61, "asymmetry": 0.77, "isotope": "17O", "quadrupole_coupling_size_MHz": 0.997, "highest_NQR_line_MHz": 0.274}, "O6": {"Vzz_1e21_V_per_m2": -2.52, "asymmetry": 0.48, "isotope": "17O", "quadrupole_coupling_size_MHz": 1.56, "highest_NQR_line_MHz": 0.449}, "O7": {"Vzz_1e21_V_per_m2": 3.24, "asymmetry": 0.24, "isotope": "17O", "quadrupole_coupling_size_MHz": 2.01, "highest_NQR_line_MHz": 0.595}, "O8": {"Vzz_1e21_V_per_m2": -2.97, "asymmetry": 0.55, "isotope": "17O", "quadrupole_coupling_size_MHz": 1.84, "highest_NQR_line_MHz": 0.524}, "O9": {"Vzz_1e21_V_per_m2": 0.88, "asymmetry": 0.85, "isotope": "17O", "quadrupole_coupling_size_MHz": 0.543, "highest_NQR_line_MHz": 0.147}, "O10": {"Vzz_1e21_V_per_m2": -0.89, "asymmetry": 0.83, "isotope": "17O", "quadrupole_coupling_size_MHz": 0.552, "highest_NQR_line_MHz": 0.15}, "O11": {"Vzz_1e21_V_per_m2": 1.9, "asymmetry": 0.42, "isotope": "17O", "quadrupole_coupling_size_MHz": 1.18, "highest_NQR_line_MHz": 0.342}, "O12": {"Vzz_1e21_V_per_m2": 0.65, "asymmetry": 0.54, "isotope": "17O", "quadrupole_coupling_size_MHz": 0.403, "highest_NQR_line_MHz": 0.115}, "O13": {"Vzz_1e21_V_per_m2": 1.83, "asymmetry": 0.6, "isotope": "17O", "quadrupole_coupling_size_MHz": 1.14, "highest_NQR_line_MHz": 0.321}, "O14": {"Vzz_1e21_V_per_m2": 2.58, "asymmetry": 0.98, "isotope": "17O", "quadrupole_coupling_size_MHz": 1.59, "highest_NQR_line_MHz": 0.423}, "O15": {"Vzz_1e21_V_per_m2": 3.6, "asymmetry": 0.53, "isotope": "17O", "quadrupole_coupling_size_MHz": 2.23, "highest_NQR_line_MHz": 0.637}, "O16": {"Vzz_1e21_V_per_m2": 2.59, "asymmetry": 0.5, "isotope": "17O", "quadrupole_coupling_size_MHz": 1.6, "highest_NQR_line_MHz": 0.46}, "O17": {"Vzz_1e21_V_per_m2": 1.06, "asymmetry": 1.0, "isotope": "17O", "quadrupole_coupling_size_MHz": 0.654, "highest_NQR_line_MHz": 0.173}, "O18": {"Vzz_1e21_V_per_m2": 1.9, "asymmetry": 0.45, "isotope": "17O", "quadrupole_coupling_size_MHz": 1.18, "highest_NQR_line_MHz": 0.341}, "O19": {"Vzz_1e21_V_per_m2": -1.09, "asymmetry": 0.56, "isotope": "17O", "quadrupole_coupling_size_MHz": 0.677, "highest_NQR_line_MHz": 0.193}, "O20": {"Vzz_1e21_V_per_m2": 1.76, "asymmetry": 0.44, "isotope": "17O", "quadrupole_coupling_size_MHz": 1.09, "highest_NQR_line_MHz": 0.315}, "O21": {"Vzz_1e21_V_per_m2": -1.54, "asymmetry": 0.92, "isotope": "17O", "quadrupole_coupling_size_MHz": 0.953, "highest_NQR_line_MHz": 0.256}, "O22": {"Vzz_1e21_V_per_m2": -1.42, "asymmetry": 0.93, "isotope": "17O", "quadrupole_coupling_size_MHz": 0.878, "highest_NQR_line_MHz": 0.235}, "O23": {"Vzz_1e21_V_per_m2": 1.77, "asymmetry": 0.55, "isotope": "17O", "quadrupole_coupling_size_MHz": 1.1, "highest_NQR_line_MHz": 0.313}, "O24": {"Vzz_1e21_V_per_m2": -1.05, "asymmetry": 0.42, "isotope": "17O", "quadrupole_coupling_size_MHz": 0.647, "highest_NQR_line_MHz": 0.188}}}, "ground_state": {"method": "r²SCAN", "program": "dft", "energy_above_hull_meV_per_atom": 8, "magnetic_order": "none"}, "notes_on_the_results": {"notes": ["By Löwdin's projections, Nb1's d orbitals hold 3.03 electrons, and dxy + dx²−y² − (dxz + dyz)/2 − dz² is +0.08, with z along the axis of Vzz; Nb2's d orbitals hold 3.00 electrons, and dxy + dx²−y² − (dxz + dyz)/2 − dz² is +0.05, with z along the axis of Vzz; Nb3's d orbitals hold 3.02 electrons, and dxy + dx²−y² − (dxz + dyz)/2 − dz² is +0.07, with z along the axis of Vzz. These counts move charge from anions to cations, so they compare only between sites with like neighbours, and to about 0.03 electron. A positive imbalance makes Vzz more positive, but uneven p orbitals, which aren't counted, often outweigh it.", "Where the asymmetry is near 1, Vzz's sign and axis say little."]}, "run_times": {"this_property": ["r²SCAN single point with electric field gradients (38 atoms, 96 k-points): 34 s on 16 vCPUs (AMD EPYC).", "r²SCAN single point (38 atoms, 96 k-points): 58 s on 16 vCPUs (AMD EPYC).", "Together these used 25 vCPU-minutes."]}}